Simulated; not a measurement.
{"formula": "Zn3MnSe4", "space_group": "P-43m", "property": "lattice thermal conductivity", "of": {"temperature_K": 300}, "method": {"name": "the phonons' Boltzmann equation with three-phonon, four-phonon and isotope scattering but none by spins, and wave-like tunnelling between branches, on forces from r²SCAN", "program": "The DFT code, phono3py 4.13 and FourPhonon 1.3, with our own scripts for the force constants", "known_error": "In our test of r²SCAN near 300 K on 44 crystals that are bonded in three dimensions, it lay typically 13% above single crystals' measured values and 50% above polycrystals', and one in ten was off by a factor of 2. None of those was a metal or a magnet, or held hydrogen."}, "notes": ["The conductivity is a mean over directions, for the perfect lattice as it is at 0 K, whether or not that survives to this temperature.", "The force constants were fitted to the forces in 40 randomly displaced supercells, with Born charges found by perturbation theory with PBEsol+U, on the crystal as relaxed in that, with a U of 3.9 eV on Mn.", "The strongest bonds set the cubic forces' share, which says little of a loosely held atom.", "The carriers' medians are weighted by the heat that each mode carries, and that of the free path needn't be the product of the other two. These medians follow whichever modes still carry the heat, so more scattering can raise them.", "Branches are counted from the lowest at each wavevector.", "The phonons' mesh has 1,331 wavevectors, and a listed mode's share of the heat is that of all its equivalent wavevectors together. The modes nearest Γ also stand for the longer waves that the mesh misses, so their shares, and those of the lowest frequencies, depend on the mesh. The four-phonon rates are sampled at random, so the lifetime and share of a mode that is scattered mostly that way can be far off.", "Tunnelling between branches is in the conductivity, and is left out of the shares of the heat and of the medians.", "The crystal is taken as perfectly ordered, and any mixing of its elements on one kind of site, as in a solid solution, would usually lower the conductivity, and greatly if their masses differ widely.", "The heat capacity and the diffusivity too are the vibrations' alone.", "Wavevectors q are in the reciprocal axes of the conventional cell.", "The remaining notes are on the crystal's structure and ground state.", "r²SCAN can choose the wrong magnetic order, or give one to a crystal that really has none."], "caution": "The crystal's structure or ground state is in some doubt; see the notes after the results.", "structure": {"cell": {"a": 5.719}, "sites": [["Zn", "3c", 0, 0.5, 0.5], ["Mn", "1a", 0, 0, 0], ["Se", "4e", 0.2545, 0.2545, 0.2545]], "relaxed_in": "r²SCAN", "starting_structure": "a calculated one, made by putting other elements into a structure from the Materials Project or the Crystallography Open Database and relaxing it with the learned potential PET-OMat"}, "values": {"conductivity_W_per_m_K": 13, "isotopically_pure_conductivity_W_per_m_K": 13, "conductivity_in_100_nm_grains_W_per_m_K": 6.0, "frequency_below_which_heat_is_carried_in_100_nm_grains_cm-1": {"50%": 61, "90%": 126}, "percent_of_heat_by_the_lowest_three_branches_in_100_nm_grains": 52, "lattice_thermal_diffusivity_mm2_per_s": 7.6, "isochoric_heat_capacity_MJ_per_m3_K": 1.68, "heat_carriers": {"median_free_path_nm": 150, "median_speed_km_per_s": 2.2, "median_lifetime_ps": 54, "percent_of_heat_capacity_that_carries_half_the_heat": 1.2}, "frequency_below_which_heat_is_carried_cm-1": {"50%": 42, "90%": 97}, "percent_of_heat_by_frequency_cm-1": {"0 to 20": 11, "20 to 40": 37, "40 to 60": 23, "60 to 80": 12, "80 to 100": 8, "100 to 120": 4, "120 to 140": 2, "over 140": 4}, "percent_of_heat_by_branch": {"1": 28, "2": 22, "3": 24, "4": 1, "5": 2, "6": 4, "7 to 24": 20}, "modes_that_carry_the_most_heat": [{"branch": 3, "at": "q = (1/11, 1/11, 0)", "equivalent_wavevectors": 12, "frequency_cm-1": 33, "speed_km_per_s": 4.3, "lifetime_ps": 160, "percent_of_heat": 7.5}, {"branch": 3, "at": "q = (1/11, 0, 0)", "equivalent_wavevectors": 6, "frequency_cm-1": 21, "speed_km_per_s": 4.0, "lifetime_ps": 230, "percent_of_heat": 5.5}, {"branch": 3, "at": "q = (2/11, 1/11, 0)", "equivalent_wavevectors": 24, "frequency_cm-1": 50, "speed_km_per_s": 4.0, "lifetime_ps": 54, "percent_of_heat": 3.4}, {"branch": 1, "at": "q = (1/11, 0, 0)", "equivalent_wavevectors": 6, "frequency_cm-1": 13, "speed_km_per_s": 2.5, "lifetime_ps": 370, "percent_of_heat": 3.3}, {"branch": 2, "at": "q = (1/11, 0, 0)", "equivalent_wavevectors": 6, "frequency_cm-1": 13, "speed_km_per_s": 2.5, "lifetime_ps": 370, "percent_of_heat": 3.3}, {"branch": 1, "at": "q = (2/11, 1/11, 0)", "equivalent_wavevectors": 24, "frequency_cm-1": 24, "speed_km_per_s": 2.3, "lifetime_ps": 140, "percent_of_heat": 3.1}, {"branch": 1, "at": "q = (1/11, 1/11, 0)", "equivalent_wavevectors": 12, "frequency_cm-1": 13, "speed_km_per_s": 1.7, "lifetime_ps": 310, "percent_of_heat": 2.3}, {"branch": 1, "at": "q = (3/11, 2/11, 1/11)", "equivalent_wavevectors": 48, "frequency_cm-1": 36, "speed_km_per_s": 1.8, "lifetime_ps": 90, "percent_of_heat": 2.1}], "heat_capacity_weighted_anharmonic_linewidth_percent_of_frequency": 1.0, "cubic_forces_at_classical_thermal_displacements_percent_of_harmonic": 21, "four_phonon_percent_of_heat_carrying_phonons_scattering": 16, "tunnelling_percent_of_conductivity": 2}, "ground_state": {"method": "r²SCAN", "program": "dft", "energy_above_hull_meV_per_atom": 13, "magnetic_order": "antiferromagnetic"}, "notes_on_the_results": {"notes": ["The forces are those of the antiferromagnetic state that was calculated, at 0 K. Its spins then have less symmetry than the crystal, so the fit averages the force constants over their domains, and misses the harmonic forces by 0.9%. Heat that the spins carry is left out, and so is their scattering of phonons. That scattering would lower the lattice's part, above all where the spins are disordered. In our test at 300 K, MnF₂, MnO and MnTe, and NiO and Fe₂O₃ with a U, came out at 0.7 to 1.4 times their measured conductivities, but Cr₂O₃ at 3.4 times.", "The conductivity would be 21% higher without four-phonon scattering, and 1% lower in the relaxation-time approximation.", "Our own correction for the longest sound waves, which phono3py's mesh samples poorly, gives 11% of the conductivity.", "The grains' walls are taken to scatter every phonon. The conductivity in grains includes 0.17 W/(m K) of tunnelling, which was calculated again with the walls' scattering added to the modes' widths.", "By the fitted force constants, the lowest optical mode at Γ is 70 cm⁻¹, with 63% of its kinetic energy on Zn and 37% on Se; and the lowest mode of the waves that double the cell, at R, is 51 cm⁻¹, with 52% of its kinetic energy on Zn and 48% on Se. A mode can be low because its atoms are heavy, so these shares needn't show which atom is held most loosely.", "A separate calculation of its harmonic spectrum, by frozen waves, found no imaginary mode at its own wavevectors.", "The remaining notes are on the crystal's structure and ground state.", "Without a U, the gap in r²SCAN of a compound with moments on an open d shell can be several times too narrow."]}, "run_times": {"this_property": ["Drawing of randomly displaced supercells: 1 s on 4 vCPUs (AMD EPYC).", "r²SCAN single point, 44 runs (spin-polarised): from 13 s (48 atoms, 6 k-points) to 4.6 min (80 atoms, 12 k-points) on 16 vCPUs, summing to 48 min.", "PBEsol+U single point, 2 runs (16 atoms, spin-polarised): 19 s (24 k-points) and 58 s (175 k-points) on 4 vCPUs (Intel Xeon).", "PBEsol+U relaxation (16 atoms, 24 k-points, spin-polarised, 5 steps): 34 s on 4 vCPUs (Intel Xeon).", "PBEsol+U single point with band energies (16 atoms, 175 k-points, bands at 38 k-points, spin-polarised): 39 s on 16 vCPUs (Intel Xeon).", "PBEsol+U single point with band energies (16 atoms, 175 k-points, bands at 3 k-points, spin-polarised): 52 s on 4 vCPUs (Intel Xeon).", "PBEsol+U DFPT permittivity and Born charges with their ground state (16 atoms, 72 k-points, 288-point k-mesh for the density and further k-points of its own for the field's response, spin-polarised): 79 s on 32 vCPUs (Intel Xeon).", "phono3py and FourPhonon, phonon Boltzmann transport with three-phonon scattering and randomly sampled four-phonon processes, after a fit of force constants to given forces (8 atoms, 1,331 three-phonon q-points): 59 s on 16 vCPUs (Intel Xeon).", "Together these used 14 vCPU-hours."]}}